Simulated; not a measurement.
{"formula": "KIn(TeO3)2", "space_group": "Pnma", "property": "infrared spectrum", "method": {"name": "r²SCAN, from the harmonic vibrations at Γ and the Born charges", "program": "dft", "known_error": "In our tests of r²SCAN on 200 measured infrared and Raman lines of 41 crystals, half of the frequencies were within 1.6% and nine in ten within 7%, soft ones worst, but no intensity was compared with a measurement."}, "notes": ["By symmetry, the optical modes are 18Ag + 12B1g + 18B2g + 12B3g, seen in Raman spectra alone; 17B1u + 11B2u + 17B3u, seen in infrared spectra alone; and 12Au, seen in neither.", "Only a few kinds of bond are examined in naming a mode's motion, so it may also stretch others.", "The lines are at their harmonic, transverse frequencies. Stability away from Γ wasn't calculated. Intensities are areas, averaged over directions and for a mole of the formula as it's written. A relative one has the largest as 100, and is null where symmetry forbids the line. Brackets give the direction of the field that is absorbed. Only the main shares of the kinetic energy are given.", "The values leave out spin–orbit coupling.", "The remaining notes are on the crystal's structure and ground state.", "The gap in r²SCAN is typically 20 to 30% too narrow, by our tests."], "values": {"infrared_active_lines": 45, "strongest_line_cm-1": 703, "its_intensity_km_per_mol": 1458, "total_intensity_km_per_mol": 5296, "highest_polar_longitudinal_frequency_cm-1": 813, "lines": [{"frequency_cm-1": 44, "symmetry": "B2g", "relative_intensity": null, "raman_active": true, "kinetic_energy": "Te 63%, O 18%", "motion": "shifts TeO₃ groups"}, {"frequency_cm-1": 53, "symmetry": "B3u (∥ a)", "relative_intensity": 0, "raman_active": false, "kinetic_energy": "Te 52%, In 20%, O 16%", "motion": "shifts TeO₃ groups"}, {"frequency_cm-1": 53, "symmetry": "Au", "relative_intensity": null, "raman_active": false, "kinetic_energy": "Te 43%, O 31%, In 25%", "motion": "shifts TeO₃ groups"}, {"frequency_cm-1": 57, "symmetry": "B3g", "relative_intensity": null, "raman_active": true, "kinetic_energy": "Te 59%, In 22%, O 16%", "motion": "shifts TeO₃ groups"}, {"frequency_cm-1": 57, "symmetry": "Ag", "relative_intensity": null, "raman_active": true, "kinetic_energy": "Te 66%, O 24%", "motion": "shifts TeO₃ groups"}, {"frequency_cm-1": 59, "symmetry": "B1g", "relative_intensity": null, "raman_active": true, "kinetic_energy": "O 42%, Te 34%, In 22%"}, {"frequency_cm-1": 66, "symmetry": "B2u (∥ b)", "relative_intensity": 1, "raman_active": false, "kinetic_energy": "O 84%", "motion": "turns TeO₃ groups"}, {"frequency_cm-1": 66, "symmetry": "Au", "relative_intensity": null, "raman_active": false, "kinetic_energy": "O 50%, Te 25%, K 25%"}, {"frequency_cm-1": 71, "symmetry": "B1u (∥ c)", "relative_intensity": 2, "raman_active": false, "kinetic_energy": "Te 70%, O 23%", "motion": "shifts TeO₃ groups"}, {"frequency_cm-1": 71, "symmetry": "B2g", "relative_intensity": null, "raman_active": true, "kinetic_energy": "Te 51%, O 26%, In 19%", "motion": "shifts TeO₃ groups"}, {"frequency_cm-1": 75, "symmetry": "B3g", "relative_intensity": null, "raman_active": true, "kinetic_energy": "O 94%", "motion": "turns TeO₃ groups"}, {"frequency_cm-1": 77, "symmetry": "Ag", "relative_intensity": null, "raman_active": true, "kinetic_energy": "Te 54%, K 23%", "motion": "shifts TeO₃ groups"}, {"frequency_cm-1": 84, "symmetry": "B3u (∥ a)", "relative_intensity": 0, "raman_active": false, "kinetic_energy": "Te 73%, O 24%", "motion": "shifts TeO₃ groups"}, {"frequency_cm-1": 87, "symmetry": "B2u (∥ b)", "relative_intensity": 0, "raman_active": false, "kinetic_energy": "Te 49%, O 48%", "motion": "shifts TeO₃ groups"}, {"frequency_cm-1": 88, "symmetry": "B1u (∥ c)", "relative_intensity": 0, "raman_active": false, "kinetic_energy": "Te 50%, In 21%, O 16%", "motion": "shifts TeO₃ groups"}, {"frequency_cm-1": 90, "symmetry": "Ag", "relative_intensity": null, "raman_active": true, "kinetic_energy": "Te 60%, In 22%, O 16%", "motion": "shifts TeO₃ groups"}, {"frequency_cm-1": 91, "symmetry": "Au", "relative_intensity": null, "raman_active": false, "kinetic_energy": "O 54%, Te 43%", "motion": "turns TeO₃ groups"}, {"frequency_cm-1": 93, "symmetry": "B3g", "relative_intensity": null, "raman_active": true, "kinetic_energy": "Te 62%, O 16%", "motion": "shifts TeO₃ groups"}, {"frequency_cm-1": 94, "symmetry": "B1g", "relative_intensity": null, "raman_active": true, "kinetic_energy": "Te 69%, O 21%", "motion": "shifts TeO₃ groups"}, {"frequency_cm-1": 95, "symmetry": "B2g", "relative_intensity": null, "raman_active": true, "kinetic_energy": "Te 69%, In 18%", "motion": "shifts TeO₃ groups"}, {"frequency_cm-1": 100, "symmetry": "Ag", "relative_intensity": null, "raman_active": true, "kinetic_energy": "Te 53%, K 19%, In 17%", "motion": "shifts TeO₃ groups"}, {"frequency_cm-1": 103, "symmetry": "B1g", "relative_intensity": null, "raman_active": true, "kinetic_energy": "O 66%, Te 28%", "motion": "turns TeO₃ groups"}, {"frequency_cm-1": 109, "symmetry": "B2g", "relative_intensity": null, "raman_active": true, "kinetic_energy": "K 63%, Te 27%"}, {"frequency_cm-1": 111, "symmetry": "B1u (∥ c)", "relative_intensity": 0, "raman_active": false, "kinetic_energy": "K 53%, Te 38%"}, {"frequency_cm-1": 118, "symmetry": "B3u (∥ a)", "relative_intensity": 1, "raman_active": false, "kinetic_energy": "K 81%"}, {"frequency_cm-1": 119, "symmetry": "B1g", "relative_intensity": null, "raman_active": true, "kinetic_energy": "K 56%, O 15%"}, {"frequency_cm-1": 121, "symmetry": "Ag", "relative_intensity": null, "raman_active": true, "kinetic_energy": "K 46%, Te 35%"}, {"frequency_cm-1": 121, "symmetry": "B2u (∥ b)", "relative_intensity": 0, "raman_active": false, "kinetic_energy": "K 54%, O 33%"}, {"frequency_cm-1": 125, "symmetry": "B2g", "relative_intensity": null, "raman_active": true, "kinetic_energy": "Te 45%, K 32%"}, {"frequency_cm-1": 126, "symmetry": "B3u (∥ a)", "relative_intensity": 0, "raman_active": false, "kinetic_energy": "Te 67%, K 17%", "motion": "shifts TeO₃ groups"}, {"frequency_cm-1": 127, "symmetry": "B3g", "relative_intensity": null, "raman_active": true, "kinetic_energy": "K 47%, O 31%"}, {"frequency_cm-1": 127, "symmetry": "B1u (∥ c)", "relative_intensity": 1, "raman_active": false, "kinetic_energy": "Te 54%, K 29%", "motion": "shifts TeO₃ groups"}, {"frequency_cm-1": 132, "symmetry": "Au", "relative_intensity": null, "raman_active": false, "kinetic_energy": "O 43%, K 32%, Te 23%"}, {"frequency_cm-1": 132, "symmetry": "Ag", "relative_intensity": null, "raman_active": true, "kinetic_energy": "K 58%, In 29%"}, {"frequency_cm-1": 138, "symmetry": "B1u (∥ c)", "relative_intensity": 0, "raman_active": false, "kinetic_energy": "K 65%, In 23%"}, {"frequency_cm-1": 141, "symmetry": "B2g", "relative_intensity": null, "raman_active": true, "kinetic_energy": "In 32%, K 28%, Te 25%"}, {"frequency_cm-1": 142, "symmetry": "B3u (∥ a)", "relative_intensity": 0, "raman_active": false, "kinetic_energy": "K 49%, In 27%"}, {"frequency_cm-1": 142, "symmetry": "Au", "relative_intensity": null, "raman_active": false, "kinetic_energy": "O 72%", "motion": "turns TeO₃ groups"}, {"frequency_cm-1": 147, "symmetry": "B1g", "relative_intensity": null, "raman_active": true, "kinetic_energy": "O 61%, K 28%", "motion": "turns TeO₃ groups"}, {"frequency_cm-1": 150, "symmetry": "B2u (∥ b)", "relative_intensity": 9, "raman_active": false, "kinetic_energy": "O 53%, In 38%"}, {"frequency_cm-1": 151, "symmetry": "B3g", "relative_intensity": null, "raman_active": true, "kinetic_energy": "O 42%, K 37%, Te 18%"}, {"frequency_cm-1": 157, "symmetry": "B2g", "relative_intensity": null, "raman_active": true, "kinetic_energy": "K 41%, In 26%, Te 23%"}, {"frequency_cm-1": 160, "symmetry": "Au", "relative_intensity": null, "raman_active": false, "kinetic_energy": "O 36%, K 32%, In 25%"}, {"frequency_cm-1": 162, "symmetry": "B2u (∥ b)", "relative_intensity": 6, "raman_active": false, "kinetic_energy": "O 61%, K 29%", "motion": "turns TeO₃ groups"}, {"frequency_cm-1": 164, "symmetry": "B1u (∥ c)", "relative_intensity": 0, "raman_active": false, "kinetic_energy": "In 47%, Te 21%, O 19%"}, {"frequency_cm-1": 169, "symmetry": "B3g", "relative_intensity": null, "raman_active": true, "kinetic_energy": "O 66%, In 21%"}, {"frequency_cm-1": 169, "symmetry": "B3u (∥ a)", "relative_intensity": 3, "raman_active": false, "kinetic_energy": "In 34%, Te 32%, K 23%"}, {"frequency_cm-1": 169, "symmetry": "Ag", "relative_intensity": null, "raman_active": true, "kinetic_energy": "K 40%, Te 22%, In 21%"}, {"frequency_cm-1": 178, "symmetry": "B2g", "relative_intensity": null, "raman_active": true, "kinetic_energy": "In 45%, Te 22%, K 21%"}, {"frequency_cm-1": 178, "symmetry": "B3u (∥ a)", "relative_intensity": 0, "raman_active": false, "kinetic_energy": "In 60%, Te 23%"}, {"frequency_cm-1": 181, "symmetry": "Ag", "relative_intensity": null, "raman_active": true, "kinetic_energy": "In 47%, Te 27%, O 17%"}, {"frequency_cm-1": 183, "symmetry": "B1g", "relative_intensity": null, "raman_active": true, "kinetic_energy": "O 47%, In 33%"}, {"frequency_cm-1": 184, "symmetry": "B1u (∥ c)", "relative_intensity": 5, "raman_active": false, "kinetic_energy": "In 41%, Te 32%"}, {"frequency_cm-1": 194, "symmetry": "B2u (∥ b)", "relative_intensity": 0, "raman_active": false, "kinetic_energy": "O 60%, Te 26%"}, {"frequency_cm-1": 201, "symmetry": "Au", "relative_intensity": null, "raman_active": false, "kinetic_energy": "O 76%, In 18%", "motion": "turns TeO₃ groups"}, {"frequency_cm-1": 211, "symmetry": "B1g", "relative_intensity": null, "raman_active": true, "kinetic_energy": "O 97%", "motion": "turns TeO₃ groups"}, {"frequency_cm-1": 217, "symmetry": "Au", "relative_intensity": null, "raman_active": false, "kinetic_energy": "O 75%"}, {"frequency_cm-1": 217, "symmetry": "B3g", "relative_intensity": null, "raman_active": true, "kinetic_energy": "O 87%", "motion": "turns TeO₃ groups"}, {"frequency_cm-1": 227, "symmetry": "B2u (∥ b)", "relative_intensity": 14, "raman_active": false, "kinetic_energy": "O 80%, In 18%"}, {"frequency_cm-1": 258, "symmetry": "Ag", "relative_intensity": null, "raman_active": true, "kinetic_energy": "O 84%"}, {"frequency_cm-1": 266, "symmetry": "B3u (∥ a)", "relative_intensity": 5, "raman_active": false, "kinetic_energy": "O 89%"}, {"frequency_cm-1": 267, "symmetry": "B2g", "relative_intensity": null, "raman_active": true, "kinetic_energy": "O 89%", "motion": "bends TeO₃ groups"}, {"frequency_cm-1": 272, "symmetry": "B1u (∥ c)", "relative_intensity": 6, "raman_active": false, "kinetic_energy": "O 86%"}, {"frequency_cm-1": 276, "symmetry": "B1u (∥ c)", "relative_intensity": 3, "raman_active": false, "kinetic_energy": "O 90%"}, {"frequency_cm-1": 286, "symmetry": "B1g", "relative_intensity": null, "raman_active": true, "kinetic_energy": "O 86%", "motion": "turns TeO₃ groups"}, {"frequency_cm-1": 287, "symmetry": "B3g", "relative_intensity": null, "raman_active": true, "kinetic_energy": "O 84%", "motion": "turns TeO₃ groups"}, {"frequency_cm-1": 298, "symmetry": "Ag", "relative_intensity": null, "raman_active": true, "kinetic_energy": "O 91%", "motion": "bends TeO₃ groups"}, {"frequency_cm-1": 303, "symmetry": "B3u (∥ a)", "relative_intensity": 2, "raman_active": false, "kinetic_energy": "O 92%", "motion": "turns TeO₃ groups"}, {"frequency_cm-1": 305, "symmetry": "B2g", "relative_intensity": null, "raman_active": true, "kinetic_energy": "O 93%"}, {"frequency_cm-1": 315, "symmetry": "Ag", "relative_intensity": null, "raman_active": true, "kinetic_energy": "O 88%"}, {"frequency_cm-1": 326, "symmetry": "B3u (∥ a)", "relative_intensity": 4, "raman_active": false, "kinetic_energy": "O 81%", "motion": "bends TeO₃ groups"}, {"frequency_cm-1": 328, "symmetry": "B2g", "relative_intensity": null, "raman_active": true, "kinetic_energy": "O 79%"}, {"frequency_cm-1": 328, "symmetry": "B1u (∥ c)", "relative_intensity": 2, "raman_active": false, "kinetic_energy": "O 87%"}, {"frequency_cm-1": 332, "symmetry": "B2u (∥ b)", "relative_intensity": 4, "raman_active": false, "kinetic_energy": "O 96%", "motion": "bends TeO₃ groups"}, {"frequency_cm-1": 339, "symmetry": "Au", "relative_intensity": null, "raman_active": false, "kinetic_energy": "O 98%", "motion": "bends TeO₃ groups"}, {"frequency_cm-1": 345, "symmetry": "B1g", "relative_intensity": null, "raman_active": true, "kinetic_energy": "O 93%", "motion": "bends TeO₃ groups"}, {"frequency_cm-1": 346, "symmetry": "B3u (∥ a)", "relative_intensity": 6, "raman_active": false, "kinetic_energy": "O 86%", "motion": "bends TeO₃ groups"}, {"frequency_cm-1": 347, "symmetry": "B3g", "relative_intensity": null, "raman_active": true, "kinetic_energy": "O 92%", "motion": "bends TeO₃ groups"}, {"frequency_cm-1": 351, "symmetry": "B1u (∥ c)", "relative_intensity": 12, "raman_active": false, "kinetic_energy": "O 84%", "motion": "bends TeO₃ groups"}, {"frequency_cm-1": 368, "symmetry": "Au", "relative_intensity": null, "raman_active": false, "kinetic_energy": "O 88%", "motion": "bends TeO₃ groups"}, {"frequency_cm-1": 369, "symmetry": "Ag", "relative_intensity": null, "raman_active": true, "kinetic_energy": "O 85%"}, {"frequency_cm-1": 369, "symmetry": "B2u (∥ b)", "relative_intensity": 0, "raman_active": false, "kinetic_energy": "O 89%", "motion": "bends TeO₃ groups"}, {"frequency_cm-1": 371, "symmetry": "B2g", "relative_intensity": null, "raman_active": true, "kinetic_energy": "O 85%"}, {"frequency_cm-1": 385, "symmetry": "B3g", "relative_intensity": null, "raman_active": true, "kinetic_energy": "O 95%", "motion": "bends TeO₃ groups"}, {"frequency_cm-1": 388, "symmetry": "B1g", "relative_intensity": null, "raman_active": true, "kinetic_energy": "O 94%", "motion": "bends TeO₃ groups"}, {"frequency_cm-1": 401, "symmetry": "B3u (∥ a)", "relative_intensity": 35, "raman_active": false, "kinetic_energy": "O 84%", "motion": "bends TeO₃ groups"}, {"frequency_cm-1": 404, "symmetry": "Ag", "relative_intensity": null, "raman_active": true, "kinetic_energy": "O 86%", "motion": "bends TeO₃ groups"}, {"frequency_cm-1": 425, "symmetry": "B1u (∥ c)", "relative_intensity": 13, "raman_active": false, "kinetic_energy": "O 84%", "motion": "bends TeO₃ groups"}, {"frequency_cm-1": 427, "symmetry": "B2g", "relative_intensity": null, "raman_active": true, "kinetic_energy": "O 89%", "motion": "bends TeO₃ groups"}, {"frequency_cm-1": 446, "symmetry": "Ag", "relative_intensity": null, "raman_active": true, "kinetic_energy": "O 86%", "motion": "bends TeO₃ groups"}, {"frequency_cm-1": 455, "symmetry": "B2g", "relative_intensity": null, "raman_active": true, "kinetic_energy": "O 85%", "motion": "bends TeO₃ groups"}, {"frequency_cm-1": 456, "symmetry": "B1u (∥ c)", "relative_intensity": 3, "raman_active": false, "kinetic_energy": "O 87%", "motion": "bends TeO₃ groups"}, {"frequency_cm-1": 457, "symmetry": "B3u (∥ a)", "relative_intensity": 0, "raman_active": false, "kinetic_energy": "O 89%", "motion": "bends TeO₃ groups"}, {"frequency_cm-1": 652, "symmetry": "Ag", "relative_intensity": null, "raman_active": true, "kinetic_energy": "O 90%", "motion": "stretches Te–O antisymmetrically"}, {"frequency_cm-1": 665, "symmetry": "B2u (∥ b)", "relative_intensity": 16, "raman_active": false, "kinetic_energy": "O 88%", "motion": "stretches Te–O antisymmetrically"}, {"frequency_cm-1": 665, "symmetry": "B3g", "relative_intensity": null, "raman_active": true, "kinetic_energy": "O 89%", "motion": "stretches Te–O antisymmetrically"}, {"frequency_cm-1": 668, "symmetry": "B1g", "relative_intensity": null, "raman_active": true, "kinetic_energy": "O 88%", "motion": "stretches Te–O antisymmetrically"}, {"frequency_cm-1": 668, "symmetry": "B1u (∥ c)", "relative_intensity": 29, "raman_active": false, "kinetic_energy": "O 90%", "motion": "stretches Te–O antisymmetrically"}, {"frequency_cm-1": 670, "symmetry": "Au", "relative_intensity": null, "raman_active": false, "kinetic_energy": "O 88%", "motion": "stretches Te–O antisymmetrically"}, {"frequency_cm-1": 695, "symmetry": "B3u (∥ a)", "relative_intensity": 36, "raman_active": false, "kinetic_energy": "O 90%", "motion": "stretches Te–O antisymmetrically"}, {"frequency_cm-1": 699, "symmetry": "B2g", "relative_intensity": null, "raman_active": true, "kinetic_energy": "O 89%", "motion": "stretches Te–O antisymmetrically"}, {"frequency_cm-1": 703, "symmetry": "B2u (∥ b)", "relative_intensity": 100, "raman_active": false, "kinetic_energy": "O 89%", "motion": "stretches Te–O antisymmetrically"}, {"frequency_cm-1": 703, "symmetry": "Au", "relative_intensity": null, "raman_active": false, "kinetic_energy": "O 89%", "motion": "stretches Te–O antisymmetrically"}, {"frequency_cm-1": 708, "symmetry": "B3g", "relative_intensity": null, "raman_active": true, "kinetic_energy": "O 89%", "motion": "stretches Te–O antisymmetrically"}, {"frequency_cm-1": 710, "symmetry": "Ag", "relative_intensity": null, "raman_active": true, "kinetic_energy": "O 90%", "motion": "stretches Te–O antisymmetrically"}, {"frequency_cm-1": 711, "symmetry": "B1g", "relative_intensity": null, "raman_active": true, "kinetic_energy": "O 89%", "motion": "stretches Te–O antisymmetrically"}, {"frequency_cm-1": 720, "symmetry": "B1u (∥ c)", "relative_intensity": 15, "raman_active": false, "kinetic_energy": "O 92%", "motion": "stretches Te–O"}, {"frequency_cm-1": 731, "symmetry": "B3u (∥ a)", "relative_intensity": 10, "raman_active": false, "kinetic_energy": "O 94%", "motion": "stretches Te–O"}, {"frequency_cm-1": 735, "symmetry": "B2g", "relative_intensity": null, "raman_active": true, "kinetic_energy": "O 91%", "motion": "stretches Te–O"}, {"frequency_cm-1": 765, "symmetry": "Ag", "relative_intensity": null, "raman_active": true, "kinetic_energy": "O 94%", "motion": "stretches Te–O symmetrically"}, {"frequency_cm-1": 771, "symmetry": "B2g", "relative_intensity": null, "raman_active": true, "kinetic_energy": "O 94%", "motion": "stretches Te–O symmetrically"}, {"frequency_cm-1": 783, "symmetry": "B3u (∥ a)", "relative_intensity": 3, "raman_active": false, "kinetic_energy": "O 93%", "motion": "stretches Te–O symmetrically"}, {"frequency_cm-1": 783, "symmetry": "B1u (∥ c)", "relative_intensity": 12, "raman_active": false, "kinetic_energy": "O 94%", "motion": "stretches Te–O symmetrically"}, {"frequency_cm-1": 801, "symmetry": "B3u (∥ a)", "relative_intensity": 2, "raman_active": false, "kinetic_energy": "O 93%", "motion": "stretches Te–O"}, {"frequency_cm-1": 802, "symmetry": "Ag", "relative_intensity": null, "raman_active": true, "kinetic_energy": "O 94%", "motion": "stretches Te–O symmetrically"}, {"frequency_cm-1": 805, "symmetry": "B2g", "relative_intensity": null, "raman_active": true, "kinetic_energy": "O 93%", "motion": "stretches Te–O"}, {"frequency_cm-1": 807, "symmetry": "B1u (∥ c)", "relative_intensity": 2, "raman_active": false, "kinetic_energy": "O 93%", "motion": "stretches Te–O"}]}, "structure": {"cell": {"a": 13.387, "b": 5.852, "c": 8.313}, "sites": [["K", "4c", 0.129, 0.25, 0.0024], ["In", "4c", 0.4064, 0.25, 0.7891], ["Te", "4c", 0.1978, 0.25, 0.5122], ["Te", "4c", 0.4255, 0.25, 0.2137], ["O", "4c", 0.3363, 0.25, 0.5531], ["O", "4c", 0.4878, 0.25, 0.012], ["O", "8d", 0.0051, 0.5078, 0.8064], ["O", "8d", 0.2023, 0.005, 0.3676]], "relaxed_in": "r²SCAN", "starting_structure": "a measured one from the Crystallography Open Database"}, "ground_state": {"method": "r²SCAN", "program": "dft", "energy_above_hull_meV_per_atom": 0, "magnetic_order": "none"}, "notes_on_the_results": {"notes": ["The Born charges, as means over directions and each element's atoms, are 1.26 for K, 3.80 for In, 2.88 for Te and −1.80 for O. A line's dipole needn't follow from the mean Born charges, since their principal values run from 1.80 to 4.00 for Te and from −3.22 to −0.99 for O."]}, "run_times": {"this_property": ["r²SCAN DFPT Γ-point phonons, permittivity and Born charges with their ground state (40 atoms, 18 k-points, further k-points of its own for the field's response): 3.0 min on 16 vCPUs (Intel Xeon)."]}}